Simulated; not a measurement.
{"material": "amorphous Hf₀.₈Ti₀.₂O₁.₇₁N₀.₁₉ on GaN", "family": "amorphous insulators on GaN and silicon carbide", "design": {"channel": "GaN", "host": "Hf", "guest": "Ti", "share": 0.2, "nitrogen": 0.1}, "what": "band alignment of amorphous Hf₀.₈Ti₀.₂O₁.₇₁N₀.₁₉ on GaN(0001)", "method": "The line-up is the mean of 10 stacks in r²SCAN, and the insulator's edges are the median of 6 vibrating cells in dielectric-dependent PBE0. All were quenched with the learned potential PET-MAD. The channel's edges are HSE06's, with spin–orbit coupling. The code is our DFT code, but for the channel's lattice and spin–orbit shift and the permittivity, which are VASP's. The interfaces are abrupt, with no interlayer. A stack has a gap if r²SCAN gives it over 0.3 eV at its one k-point. The others are averaged in, and the barriers are unsound if they are the majority. The optical permittivity is from r²SCAN in VASP.", "check_against_measurements": {"summary": "Barriers for holes were compared with 18 photoemission values from three groups, mostly of simple oxides on GaN. A change of insulator within one group's values was 0.63 eV off, against 1.03 eV for predicting no change, but among the metal oxides alone it was hardly better than predicting no change. Barriers for electrons failed the same check (1.6 eV off, no better than no change), and oxynitrides, the interface's own dipole and the other properties are unchecked.", "properties": {"barrier for holes": {"bar": "missed, with an error in a change of 0.63 eV, where 0.5 was allowed and predicting no change gives 1.03", "least_change_taken_as_resolved": "0.65 eV"}}, "failed": {"barrier for electrons": "an error in a change of 1.63 eV, against a bar of 0.50 and 1.60 for predicting no change"}}, "known_limit": "Against 12 measured cases on GaN and SiC, ten of this method's conduction edges were within about 0.8 eV, as often high as low. MgO's was about 3 eV too low, and that of an oxide of Al and Ti 1.5 eV too high. So a change in the barrier for electrons between insulators was no better than predicting none.", "caveats": ["By our own rule, a cell is partly crystallised if its cations' strongest Bragg peak is over half a perfect crystal's. Glassy ones have 0.15 to 0.4 of it, and some lie between.", "The hybrid's gaps of these glasses can miss those of real films by about 2 eV either way. Silica's is 9.9 eV against a measured 8.9 (Afanas'ev and Stesmans, 2000), and MgO's barriers on GaN are 2.3 eV for holes and 0.1 for electrons, against a measured 1.2 and 2.8 (Supardan and colleagues, 2019)."], "against_photoemission": "This very pair wasn't compared. In the check's HfO₂ on GaN, the barrier for holes is 0.31 eV above the median of 2 series of measurements (whose values span 1.3 eV). Nitrogen moves the valence edge, and this design may miss by another amount.", "percent_of_stacks_with_a_gap": 100.0, "channel_gap_ev": 3.154, "values": {"electron_barrier_ev": 0.955, "hole_barrier_ev": 0.595, "insulator_gap_ev": 4.704, "density_g_cm3": 8.033, "optical_permittivity": 4.603}, "standard_errors_of_sampling": {"electron_barrier_ev": 0.117, "hole_barrier_ev": 0.12, "insulator_gap_ev": 0.145, "density_g_cm3": 0.093, "optical_permittivity": 0.046}, "partly_crystallised_but_counted_with_the_rest": {"stacks": "0 of 10", "cells_of_the_glass": "1 of 6"}, "definitions": "The barrier for holes is the channel's valence edge less the insulator's, and that for electrons is the insulator's conduction edge less the channel's. By our own rule, the glass's valence edge passes over one filled level for every 20 anions, which in oxides usually puts it 0.2 to 0.7 eV under the highest, and with nitrogen can put it further. Its conduction edge passes over up to as many empty levels that are spread over fewer than ten atoms.", "run_times": ["r²SCAN and HSE06 on the channel's crystal in our DFT code (4 atoms): 11 s on 16 vCPUs (Intel Xeon).", "melt, quench and vibrations of the glass with PET-MAD, 6 runs (102 atoms): 1,681 to 1,885 s each on 4 vCPUs (AMD EPYC).", "r²SCAN relaxation of the glass in our DFT code, 6 runs (102 atoms): 253 to 744 s each on 16 vCPUs (AMD EPYC, Intel Xeon).", "levels of the glass in our DFT code, once with HSE06 and twice with dielectric-dependent PBE0, 6 runs (102 atoms): 489 to 1,122 s each on 16 vCPUs (AMD EPYC, Intel Xeon).", "melt and quench of the insulator on the channel with PET-MAD, 10 runs (281 atoms): 656 to 2,277 s each on 16 vCPUs (AMD EPYC, Intel Xeon).", "r²SCAN relaxation of the stack in our DFT code, 10 runs (371 atoms): 408 to 993 s each on 16 vCPUs (AMD EPYC, Intel Xeon)."]}